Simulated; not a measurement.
{"formula": "KAl2Br7", "space_group": "P2_1/c", "property": "lattice thermal conductivity", "of": {"temperature_K": 600}, "method": {"name": "the phonons' Boltzmann equation with three-phonon, four-phonon and isotope scattering, and wave-like tunnelling between branches, on forces from r²SCAN+rVV10", "program": "The DFT code, phono3py 4.13 and FourPhonon 1.3, with our own scripts for the force constants", "known_error": "In our tests near 300 K, some in PBEsol, crystals that were too anharmonic for this method or had imaginary modes came out at 0.3 to 4 times the measured value."}, "notes": ["An element's sites are numbered in the order in which the structure lists them.", "Wavevectors q are in the reciprocal axes of the conventional cell.", "The remaining notes are on the crystal's structure and ground state.", "The gap of a halide in r²SCAN+rVV10 is typically 25 to 35% too narrow, by our tests."], "caution": "Some of these results are doubtful; see the notes after them.", "values": {"conductivity_W_per_m_K": null}, "structure": {"cell": {"a": 10.467, "b": 10.592, "c": 14.295, "beta": 123.27}, "sites": [["K", "4e", 0.1076, 0.1097, 0.3768], ["Al", "4e", 0.172, 0.7135, 0.4562], ["Al", "4e", 0.3951, 0.2083, 0.7938], ["Br", "4e", 0.0337, 0.0811, 0.1225], ["Br", "4e", 0.158, 0.6267, 0.0588], ["Br", "4e", 0.2138, 0.7114, 0.8257], ["Br", "4e", 0.2054, 0.0992, 0.7937], ["Br", "4e", 0.3764, 0.2194, 0.6276], ["Br", "4e", 0.38, 0.5769, 0.5873], ["Br", "4e", 0.4371, 0.1023, 0.3812]], "relaxed_in": "r²SCAN+rVV10", "starting_structure": "a measured one from the Crystallography Open Database"}, "ground_state": {"method": "r²SCAN+rVV10", "program": "dft", "energy_above_hull_meV_per_atom": 11, "magnetic_order": "none"}, "notes_on_the_results": {"notes": ["The conductivity isn't settled, since at 600 K the calculated widths of its phonons are on average 29.1% of their frequencies, counting none as over 100%, and we trust this perturbation theory only up to 8%. Without four-phonon scattering, whose calculated rates are unsure once they are so high, the mean width would be 14.2%. The fitted force constants give no imaginary phonon.", "The solution itself came to 0.22 W/(m K), as a mean over directions. That and the figures below may be far off, and count as no values. In our tests, crystals that were too anharmonic mostly came out at 0.4 to 0.9 times their measured conductivities, but CuI at 4 times. The force constants were fitted to the forces in 70 randomly displaced supercells, with Born charges found by perturbation theory with r²SCAN.", "By direction, the solution came to 0.23 W/(m K) along a, 0.18 along b and 0.23 along c, and its principal values are 0.18, 0.22 and 0.26. The lowest lies along b.", "The heat capacity is 1.23 MJ/(m³ K). In displacements as large as classical thermal motion's, the cubic forces are 30% of the harmonic ones. The strongest bonds set that figure, which says little of a loosely held atom. Over all the modes, most of which carry little heat, the phonons' widths are on average 29.1% of their frequencies, and would be 14.2% without four-phonon scattering. Four-phonon collisions make 42% of the scattering of those that carry the heat.", "Half of the heat is carried by phonons below 18 cm⁻¹, and nine tenths below 298, in a spectrum that reaches 458 and whose widest gap runs from 209 to 285. Half is carried by free paths of over 0.90 nm, in modes that hold 0.73% of the heat capacity. Half is carried by phonons that are faster than 1.1 km/s, and half by those that live longer than 0.96 ps. These medians follow whichever modes still carry the heat, so more scattering can raise them.", "By frequency, in steps of 50 cm⁻¹ from zero, the shares of the heat are 74, 7, 3, 0, 0, 6, 4 and 0%, with 5% above 400. By branch, counted from the lowest at each wavevector, the first 6 carry 19, 19, 16, 4, 1 and 1%, and the other 114 together 39%.", "These are the 8 modes with the largest shares of the heat on this mesh of 125 wavevectors, each with its number of equivalent wavevectors, its frequency, speed and lifetime, and their joint share: branch 3 at q = (0, 0, 1/5), ×2, 14 cm⁻¹, 2.5 km/s, 3.5 ps, 6.1%; branch 3 at q = (1/5, 0, −1/5), ×2, 14 cm⁻¹, 2.1 km/s, 2.5 ps, 3.8%; branch 2 at q = (0, 1/5, 0), ×2, 8 cm⁻¹, 1.2 km/s, 4.9 ps, 2.6%; branch 2 at q = (1/5, 0, 0), ×2, 11 cm⁻¹, 1.3 km/s, 4.0 ps, 2.3%; branch 1 at q = (1/5, 0, −1/5), ×2, 7 cm⁻¹, 1.1 km/s, 5.1 ps, 2.0%; branch 3 at q = (0, 1/5, 0), ×2, 14 cm⁻¹, 2.0 km/s, 1.4 ps, 2.0%; branch 2 at q = (1/5, 1/5, −1/5), ×4, 12 cm⁻¹, 1.3 km/s, 2.0 ps, 1.9%; branch 1 at q = (1/5, 1/5, −1/5), ×4, 9 cm⁻¹, 1.2 km/s, 2.4 ps, 1.9%. The modes nearest Γ also stand for the longer waves that the mesh misses, so their shares, and those of the lowest frequencies, depend on the mesh. The four-phonon rates are sampled at random, so the lifetime and share of a mode that is scattered mostly that way can be far off.", "It would be 14% higher without four-phonon scattering, the same with one isotope of each element, and the same by relaxation times. Tunnelling between modes gives 87% of it, or 0.19 W/(m K), which is left out of the shares of the heat above. Our own correction for the longest sound waves, which phono3py's mesh samples poorly, gives 2% of the conductivity. In grains of 100 nm, whose walls scatter every phonon, it is 0.22 W/(m K), or 100% as much. That includes 0.19 W/(m K) of tunnelling, which was calculated again with the walls' scattering added to the modes' widths. Of the heat in those grains, tunnelling aside, half is carried below 19 cm⁻¹ and nine tenths below 299, and the lowest three branches carry 53%. With tunnelling, the conductivity within such a grain is 0.23 W/(m K) along a, 0.18 along b and 0.23 along c. Tunnelling isn't calculated again for the mean values without four-phonon scattering and with one isotope of each element, but is held at 0.19 W/(m K).", "By the fitted force constants, the lowest optical mode at Γ is 18 cm⁻¹, with 91% of its kinetic energy on Br (39% on Br6 and 12% on Br2); and the lowest mode of the waves that double the cell, at q = (0, 0, 1/2), is 13 cm⁻¹, with 87% of its kinetic energy on Br (18% on Br1 and 15% on Br2). Under 40 cm⁻¹ the fit can be off by tens of cm⁻¹, and can hide a weak instability. A mode can be low because its atoms are heavy, so these shares needn't show which atom is held most loosely.", "At 600 K its phonons are strongly damped. Heat then also shifts their frequencies, which is left out, and can change the value by a third or more.", "A separate calculation of its harmonic spectrum, by frozen waves, found no imaginary mode at its own wavevectors."]}, "run_times": {"this_property": ["Drawing of randomly displaced supercells: 3 s on 4 vCPUs (AMD EPYC).", "r²SCAN+rVV10 single point, 74 runs: from 16 s (120 atoms, 1 k-point) to 2.6 min (200 atoms, 4 k-points) on 16 vCPUs, summing to 56 min.", "r²SCAN DFPT permittivity and Born charges with their ground state (40 atoms, 12 k-points, further k-points of its own for the field's response): 84 s on 16 vCPUs (Intel Xeon).", "phono3py and FourPhonon, phonon Boltzmann transport with three-phonon scattering and randomly sampled four-phonon processes, after a fit of force constants to given forces (40 atoms, 125 three-phonon q-points): 17 min on 16 vCPUs (AMD EPYC).", "Together these used 20 vCPU-hours."]}}